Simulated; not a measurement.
{"formula": "CsRbCl2F8", "space_group": "I-4", "property": "band gap", "method": {"name": "HSE06, without phonons or spin–orbit coupling, but for the values that name the coupling", "program": "dft"}, "notes": ["HSE06's band edges were sought on its k-mesh, at points where the ground state's bands lie at or near their edges, and where its own levels pointed to a narrower gap. So a place that symmetry doesn't fix is usually taken from those bands, and is only rough.", "Coordinates of k are in the reciprocal axes of the conventional cell."], "values": {"band_gap_eV": 5.29, "gap_type": "indirect", "valence_top_at": "Γ", "conduction_bottom_at": "zone-boundary point k = (0.5, 0, 0.5)", "least_direct_gap_eV": 5.45, "least_direct_gap_at": "near k = (0.47, 0.02, 0.01)", "band_gap_with_spin_orbit_eV": 5.28}, "structure": {"cell": {"a": 6.175, "c": 11.249}, "sites": [["Cs", "2a", 0, 0, 0], ["Rb", "2c", 0, 0.5, 0.25], ["Cl", "2b", 0, 0, 0.5], ["Cl", "2d", 0, 0.5, 0.75], ["F", "8g", 0.0055, 0.294, 0.4942], ["F", "8g", 0.1029, 0.7757, 0.7534]], "relaxed_in": "r²SCAN", "starting_structure": "a calculated one from the Alexandria database"}, "ground_state": {"method": "r²SCAN", "program": "dft", "energy_above_hull_meV_per_atom": 23, "band_gap_eV": 3.81, "magnetic_order": "none"}, "notes_on_the_results": {"notes": ["The gap with spin–orbit coupling is HSE06's, less the 0.01 eV that the coupling takes from the gap in r²SCAN on this structure."], "on_the_method": {"known_error": "In our tests on ten ionic halides to which it gave 4 to 6 eV, HSE06 was 1.1 to 2.6 eV narrower than the measured band gap."}}, "run_times": {"this_property": ["HSE06 single point with band energies (12 atoms, 3×3×3 k-mesh, bands at 6 k-points): 27 s on 16 vCPUs (Intel Xeon).", "r²SCAN+SOC single point with band energies (12 atoms, 4×4×4 k-mesh, with a search for the band edges over many further k-points): 27 s on 16 vCPUs (Intel Xeon).", "Together these used 14 vCPU-minutes.", "Of these, the runs added for a study of the band edges with spin–orbit coupling (methods run: r²SCAN+SOC) used 7.2 vCPU-minutes.", "A calculation may also rest on runs that weren't added for it."]}}